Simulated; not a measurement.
{"fragment": "CH", "formula": "CH", "face": "MnP-type RhSi(011)", "about": "Part of a network of reactions for the thermal atomic layer deposition of RhSi on itself. The slab was cut from the crystal at rev-vdW-DF2's lattice (a = 5.570, b = 3.107, c = 6.393 Å), and is 7.0 Å thick, with its lowest 50% of atoms held and Si outermost. In rev-vdW-DF2 it had the lowest surface energy of 38 endings of 9 low-index faces that aren't polar, each in its smallest cell, at chemical potentials midway between those of the film's equilibria with its two neighbouring solids. In rev-vdW-DF2's tests of this slab with Cl, CO and an adatom, a finer k-mesh than the energies' moved an energy of adsorption by up to 0.02 eV (1.2%), and more held layers by 0.05 eV (3.8%), where the percentages are of those energies' mean size. The film is taken to be this form of the crystal, though it may grow in another, or be amorphous.", "method": "Plane-wave PAW DFT. rev-vdW-DF2 made the structures and vibrations, from starts that learned potentials proposed, and r²SCAN+rVV10, optB88-vdW and RPBE are single points on those structures. optB88-vdW is close kin to rev-vdW-DF2, so their agreement shows little, and RPBE has no dispersion, so it binds large fragments too weakly. A star marks what is adsorbed. Each fragment is alone in its cell on a clean face, where a film that grows is crowded and rough. Energies are electronic, with no zero-point energy unless they say so. The slab is Rh48Si48, with its lowest 48 atoms held, in a cell of 1.58 nm² by 22.5 Å, with a dipole correction. Its k-mesh is 2×2 shifted for structures and 2×2 shifted for energies, which are extrapolated from a Gaussian smearing of 0.2 eV. Each energy had a search for lower electronic states. rev-vdW-DF2's also tested for a magnet, and the other methods have spin only where it found one. Free molecules and solids were relaxed in rev-vdW-DF2 too, in cells and meshes of their own, and each method has one cutoff for them and the slab. Atoms count as bonded within 1.22 times the sum of their covalent radii plus 0.1 Å, and hollows of different stacking aren't told apart. Wavenumbers are with the slab held still, so by the reduced mass the stretch of a bond to one of its atoms is too low, by up to about half where that atom is much the lighter.", "search": "The learned potential PET-MAD relaxed 32 starts, which were made by docking it at random sites. It then tried 16 changes to the lowest. Another learned potential relaxed 48 more starts. DFT relaxed 3 of the proposed structures.", "known_errors": ["Against 9 binding energies of H, O and small molecules on Ru, Rh and Ir, derived from measurements, the mean absolute error was 0.33 eV (29% of the mean size) in rev-vdW-DF2, 0.49 (43%) in r²SCAN+rVV10, 0.33 (29%) in optB88-vdW and 0.29 (25%) in RPBE. In rev-vdW-DF2, all of them were too strong. RPBE's error is mostly that of NH₃ and two alkanes, which it binds too weakly or not at all. In rev-vdW-DF2, 7 differences between them of over 0.2 eV (0.61 on average) were 25% off, and 100% had the right sign. So rev-vdW-DF2 missed our pass mark (0.2 eV and 25%, with differences under 50% off and 85% right in sign). Trends between faces are barely tested. No measured case had a halogen, a precursor or a large ligand, or was on Mo or a compound.", "A random 75 early fragments were searched again, about three times as hard and from another seed. In rev-vdW-DF2 that found a state over 0.1 eV lower (3% of a mean formation energy) in 6 of them, by at most 0.8 eV. The larger ones among them had had about 50 to 65 starts on PET-MAD, where later ones have 112."], "formation_energy_eV": {"reaction": "CH4(g) → CH* + 1.5 H2(g)", "rev-vdW-DF2": 1.97, "r²SCAN+rVV10": 2.06, "optB88-vdW": 2.03, "RPBE": 2.29, "range": "0.32 eV, 15% of their mean size (0.09 eV without RPBE)", "signs": "agree"}, "in_rev-vdW-DF2": {"bonded": "C to 2 Rh and 2 Si", "bonds_to_the_slab_Å": {"C1–Si(s)": [1.9, 1.98], "C1–Rh(s)": [2.17, 2.22]}, "own_bonds_Å": {"C1–H2": 1.1}, "bader_charge_e": -1.29, "bader_charges_e": {"C1": -1.39, "H2": 0.1}, "work_function_eV": {"clean": 4.84, "with_it": 4.73}, "d_band_centre_of_the_bonded_atoms_when_clean_eV": -2.06, "largest_move_of_a_slab_atom_Å": 0.19, "wavenumbers_cm-1": "285 415 535 635 759 3032", "poses_and_their_eV_above_it_on_the_structures_mesh": [["C to 2 Rh and 2 Si", 0.0], ["C to 2 Rh and 2 Si", 0.24], ["C to 2 Rh and 1 Si", 0.27]], "structure_Å": "C1 0.00 0.00 0.91; H2 -0.07 0.17 1.99; Rh(s) -0.80 0.88 -0.91; Rh(s) 1.15 -1.10 -0.64; Si(s) 1.37 1.20 0.13; Si(s) -1.08 -1.38 0.18"}, "run_times": ["a search for a fragment's poses with the learned potential PET-MAD (98 atoms): 103 s on 16 vCPUs (AMD EPYC).", "relaxations with a learned potential, and not DFT (98 atoms): 8 s on one shared H100.", "rev-vdW-DF2 relaxation of a slab, 4 runs (96 to 98 atoms): 34 to 183 s each on 16 vCPUs (AMD EPYC, Intel Xeon).", "rev-vdW-DF2 single point on a slab, with a search for lower electronic states, 3 runs (96 to 98 atoms): 20 to 695 s each on 16 vCPUs (AMD EPYC, Intel Xeon).", "r²SCAN+rVV10 single point on a slab, with a search for lower electronic states, 2 runs (96 to 98 atoms): 98 to 153 s each on 16 vCPUs (AMD EPYC).", "optB88-vdW single point on a slab, with a search for lower electronic states, 2 runs (96 to 98 atoms): 34 to 43 s each on 16 vCPUs (AMD EPYC).", "RPBE single point on a slab, with a search for lower electronic states, 2 runs (96 to 98 atoms): 19 to 35 s each on 16 vCPUs (AMD EPYC, Intel Xeon).", "rev-vdW-DF2 force constants of an adsorbate by finite differences in the DFT code (98 atoms): 914 s on 16 vCPUs (Intel Xeon)."]}